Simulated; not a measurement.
{"formula": "Li2WO3(TeO3)", "space_group": "P2_1/c", "property": "relaxed structure and ground state", "method": {"name": "r²SCANh", "program": "dft", "in_general": "The crystal is relaxed with density functional theory in a plane-wave PAW code, using r²SCANh, a hybrid of r²SCAN with a tenth of exact exchange, with spin. DFT starts from a learned potential's guess (PET-MAD or PET-OMat) where that lies near the starting structure, and from the starting structure too where the guess goes far. A few collinear magnetic orders are tried wherever a moment survives, and the relaxation keeps the starting symmetry unless such an order lowers it. All this is at 0 K, for perfectly ordered crystals, without zero-point energy, spin–orbit coupling, a Hubbard U or long-range dispersion forces. Here r²SCAN relaxes each crystal first and searches its magnetic orders. r²SCANh then relaxes it again on a coarser k-mesh, and its energy is corrected to the usual mesh by the change that r²SCAN shows between the two. That leaves an error of about 2 meV per atom in an insulator, and up to 20 in a metal. Where both functionals give a crystal no moments and a gap of over 0.15 eV, and r²SCAN shows that the coarser mesh displaces its structure, that is corrected in the same way."}, "values": {"volume_Å3_per_atom": 12.12, "density_g_per_cm3": 5.77, "formation_energy_eV_per_atom": -1.994, "band_gap_eV": 4.82, "least_direct_gap_eV": 4.84, "magnetic_order": "none"}, "structure": {"cell": {"a": 5.379, "b": 12.947, "c": 8.483, "beta": 124.82}, "sites": [["Li", "4e", 0.042, 0.0672, 0.2391], ["Li", "4e", 0.2618, 0.1446, 0.0194], ["W", "4e", 0.4755, 0.0927, 0.7566], ["Te", "4e", 0.1802, 0.7041, 0.9319], ["O", "4e", 0.1596, 0.0566, 0.7639], ["O", "4e", 0.1934, 0.6923, 0.7103], ["O", "4e", 0.2207, 0.2484, 0.6914], ["O", "4e", 0.306, 0.0208, 0.1627], ["O", "4e", 0.3128, 0.0928, 0.5088], ["O", "4e", 0.3293, 0.6573, 0.4682]], "relaxed_in": "r²SCANh", "starting_structure": "a measured one from the Crystallography Open Database", "before_relaxation": {"space_group": "P2_1/c", "cell": {"a": 5.395, "b": 12.944, "c": 8.527, "beta": 124.87}, "sites": [["Li", "4e", 0.043, 0.068, 0.2361], ["Li", "4e", 0.265, 0.146, 0.0212], ["W", "4e", 0.4721, 0.0929, 0.7549], ["Te", "4e", 0.1828, 0.7042, 0.9321], ["O", "4e", 0.1566, 0.0557, 0.7604], ["O", "4e", 0.1961, 0.6929, 0.7114], ["O", "4e", 0.2197, 0.2482, 0.6932], ["O", "4e", 0.3086, 0.0201, 0.1636], ["O", "4e", 0.3123, 0.0929, 0.5081], ["O", "4e", 0.331, 0.6574, 0.4691]]}}, "measured": ["Measured at 293 K: a = 5.395 Å, b = 12.944 Å, c = 8.527 Å and β = 124.87° (Nguyen and Halasyamani, Inorganic Chemistry, 2012; COD 4330276). The relaxed volume is 0.7% smaller. In the measured cell, the relaxed fractional coordinates put every atom within 0.04 Å of its measured place."], "notes_on_the_results": {"notes": ["Relaxed Li₂WO₃(TeO₃): space group P2_1/c, 40 atoms in the primitive cell, 12.12 Å³ per atom, 5.77 g/cm³", "Neighbours: Li1 has 5 O (4 at 1.91 to 2.11 and 1 at 2.69 Å) [1 more O at 3.02 Å]. Li2 has 5 O at 1.94 to 2.22 Å. W has 6 O (3 at 1.76 to 1.80 and 3 at 2.08 to 2.32 Å) [WO₆ octahedron, uneven bonds, angles 76 to 103°]. Te has 3 O (1 at 1.87, 1 at 1.92 and 1 at 1.93 Å) [TeO₃ trigonal pyramid]. O1 has 1 W at 1.80 Å and 2 Li at 1.93 and 2.22 Å. O2 has 1 Te at 1.93 Å, 1 W at 2.08 Å and 1 Li at 2.17 Å. O3 has 1 Te at 1.87 Å, 2 Li at 2.11 and 2.69 Å and 1 W at 2.32 Å. O4 has 1 W at 1.76 Å and 2 Li at 1.94 and 1.96 Å. O5 has 1 W at 1.76 Å and 1 Li at 1.91 Å. O6 has 1 Te at 1.92 Å, 2 Li at 2.11 and 2.15 Å and 1 W at 2.11 Å. The shortest Li–Li distance is 2.90 Å and Li–W 3.11 Å.", "Formation energy: −1.994 eV per atom, from bcc Li (space group Im-3m), bcc W (space group Im-3m), trigonal Te (space group P3_121) and O₂ molecules.", "Magnetism: no moments.", "r²SCAN had relaxed the crystal to 12.21 Å³ per atom.", "Band gap (r²SCANh): 4.82 eV, indirect, from Γ to a point near k = (0.02, 0.06, −0.41). The least direct gap is 4.84 eV, at Γ. On this structure r²SCAN's gap is 4.06 eV, and its least direct gap is 4.09 eV. Here k is in the reciprocal axes of the conventional cell."]}, "run_times": {"this_calculation": ["The learned potential PET-MAD, first guess at the structure, which DFT may not use (40 atoms): 13 s on 4 vCPUs (Intel Xeon).", "r²SCAN single point, 3 runs (40 atoms): from 12 s (80 k-points) to 65 s (20 k-points, spin-polarised) on 16 vCPUs, summing to 95 s.", "r²SCAN single point (40 atoms, 6 k-points): 13 s on 4 vCPUs (Intel Xeon).", "r²SCAN relaxation (40 atoms, 20 k-points, 9 steps): 73 s on 16 vCPUs (Intel Xeon).", "r²SCANh relaxation (40 atoms, 6 k-points, 8 steps): 67 s on 16 vCPUs (AMD EPYC).", "r²SCAN single point with band energies, 2 runs (40 atoms, 20 k-points): 20 s (bands at 80 k-points) and 28 s (bands at 22 k-points) on 16 vCPUs (AMD EPYC).", "r²SCANh single point with band energies (40 atoms, 12 k-points, bands at 3 k-points): 33 s on 16 vCPUs (AMD EPYC).", "Together these used 86 vCPU-minutes."]}}